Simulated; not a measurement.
{"formula": "MgPt2Al", "space_group": "Fm-3m", "property": "optical response and colour of a metal", "method": {"name": "r²SCAN", "program": "dft", "known_error": "In our tests on 21 metals, its reflectance near 633 nm missed the measured one by 4 percentage points in the median, but by 19 to 28 in copper, TiN and AuAl₂, and in an earlier test by 38 in VN."}, "notes": ["The spectrum is that of independent particles, without local fields or spin–orbit coupling. The free electrons' damping isn't calculated, but taken as 0.1 eV. The transitions between bands are smeared by 0.1 eV, and their lifetimes, which would smooth peaks and dips, are left out.", "A reflectance is a flat surface's at normal incidence, and the colour is that of its mirror reflection in daylight. They and ε are means over polarisations. The film is free-standing and has that mean ε, and the sunlight is AM1.5G. The sphere is far smaller than the wavelength, and a value for a range is a mean over photon energy. The dip is the lowest clear local minimum from 390 to 750 nm, and its place is only rough.", "The lowest plasmon is taken as the first energy at which ε₁ rises through zero with an ε₂ under 2, or under 5 if that zero is sharp. The strongest peak of energy loss can lie far higher. Over 8 eV ε₁ often grazes zero, so the plasmon can be many eV wide, and another zero could have counted. Its energy hasn't been tested against measurement."], "values": {"unscreened_plasma_energy_of_free_electrons_eV": 8.08, "lowest_plasmon_eV": 18.66, "interband_onset_eV": null, "reflectance_percent": {"450 nm": 58, "550 nm": 51, "633 nm": 63, "650 nm": 65}, "permittivity_at_633_nm": {"ε1": -7.4, "ε2": 8.8}, "dip_in_reflectance": {"wavelength_nm": 510, "reflectance_percent": 45}, "interband_ε2": {"0.5 eV": 29, "0.75 eV": 9.7, "1 eV": 4.8, "1.25 eV": 4.0, "1.5 eV": 5.5, "2 eV": 8.0, "3 eV": 7.7, "5 eV": 4.5}, "plasmonic_quality_−ε1/ε2_at_633_nm": 0.84, "colour_CIELAB": {"L*": 78, "a*": 11, "b*": -2, "C*": 11}, "sunlight_absorbed_by_an_opaque_piece_percent": 27, "daylight_through_a_10_nm_film_percent": 41, "absorption_of_a_small_sphere_in_water_um2_per_um3": {"400 to 700 nm": 26, "700 to 1350 nm": 3.5}, "mean_interband_ε2_from_800_to_2500_nm": 8.3}, "structure": {"cell": {"a": 6.189}, "sites": [["Mg", "4a", 0, 0, 0], ["Pt", "8c", 0.25, 0.25, 0.25], ["Al", "4b", 0.5, 0.5, 0.5]], "relaxed_in": "r²SCAN", "starting_structure": "a calculated one from the Alexandria database"}, "ground_state": {"method": "r²SCAN", "program": "dft", "energy_above_hull_meV_per_atom": 54, "magnetic_order": "none"}, "notes_on_the_results": {"notes": ["The mean ε₁ first rises through zero at 4.82 eV, but with an ε₂ of 4.7 that is too damped to count as a plasmon. With such a loss a zero counts only if its width is under a fifth of its energy, and this one's width is 2.73 eV. The lowest zero that is sharp, or has little loss, is the plasmon at 18.66 eV.", "Up to 8 eV, the mean ε₂ of the transitions between bands has a local peak of 14 at 2.6 eV. It is already over 1 at 0.3 eV, the lowest energy that is looked at, so no onset is given. A clear window, in which it stays under 1 just above the plasmon, is looked for only where the plasmon lies under 5 eV.", "Between 0.5 and 5 eV, a small sphere of it in water absorbs with its most prominent peak at 4.66 eV, where its cross-section for each volume is 73 μm² per μm³ and ε is −0.48 + 5.0i. The sphere's plasmon needs ε₁ near −3.5 and a small ε₂.", "The remaining notes are on the crystal's structure and ground state.", "The crystal lies 54 meV per atom above another structure of this formula, one from Alexandria in space group P4/mmm."]}, "run_times": {"this_property": ["r²SCAN single point with independent-particle optics (4 atoms, 1,024 k-points, 55 bands, k·p interpolation between the k-points): 26 s on 4 vCPUs (Intel Xeon)."]}}